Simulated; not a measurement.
{"material": "La₀.₅Bi₀.₅ScO₃/SrHfO₃ on CaZrO₃(001)", "family": "junctions of perovskite oxides", "design": {"substrate": "CaZrO3", "face": "001", "first": "La0.5Bi0.5ScO3", "second": "SrHfO3"}, "junction": "La₀.₅Bi₀.₅ScO₃/SrHfO₃ on CaZrO₃(001)", "structure": "perovskite", "substrate": "CaZrO₃", "face": "(001)", "method": {"program": "dft", "version": "0.2.0 for most permittivities and relaxations of superlattices", "settings": "PAW at 520 eV. Each layer is relaxed in r²SCAN as a strained bulk crystal. Its band edges are those of a dielectric-dependent hybrid, which is PBE0 with its share of exact exchange set once to the inverse of the layer's electronic permittivity in r²SCAN. r²SCAN adds the shifts from a finer k-mesh and from spin–orbit coupling. The potentials at the atoms of an r²SCAN superlattice line up the two layers, whose middles are held while the interfaces relax, and the barriers are the mean of its two interfaces'."}, "check_against_measurements": {"summary": "The barrier for holes was compared with five measured junctions (Schafranek et al., 2011; Treske et al., 2015; Baniecki et al., 2017; Kim et al., 2019; Hoffmann et al., 2026), which are too few for a verdict. Two of the five are photoemission values that their authors think 0.3 and 0.4 eV too small, and two more junctions were left out since laboratories disagree. Its mean error was 0.58 eV in a value, more than the measured values' mean size of 0.34 eV, and 0.43 eV in a change between two junctions, which beats predicting no change (0.73 eV) only through one of the five. Two barriers calculated as 1.1 eV were measured as 0.16 and 0.30 eV, and one calculated as −0.54 eV as 0.15 eV. HSE06, which hadn't been chosen beforehand, did better on the same five, with 0.37 eV in a value and 0.16 eV in a change. The barrier for electrons did worse than predicting no change, with a mean error of 1.2 eV on six junctions, whose values were derived from valence offsets and gaps, or from tunnelling fits that their authors call underestimates (Kim et al., 2017 and 2019; Cho et al., 2021). Alloys and the gaps are unchecked.", "properties": {"barrier for holes": {"bar": "missed, with too few cases, an error in a change of 0.43 eV, against a bar of 0.35 and 0.73 for predicting no change, and an error in a value of 0.58 eV, against a bar of 0.17", "least_change_taken_as_resolved": "0.75 eV"}}, "failed": {"barrier for electrons": "an error in a change of 0.83 eV, against a bar of 0.13 and 0.27 for predicting no change"}}, "warnings": "An alloy is one small ordered cell, the interfaces are undoped, and the atoms don't vibrate. Whether a layer could be grown, or would relax its strain, separate or take another structure, is untested. Each bulk layer keeps a centre of inversion, so a ferroelectric is calculated unpolarised. The superlattice's free planes can polarise. In five junctions with a titanate, barring their moves in the plane changed the r²SCAN line-up by up to 0.05 eV. Relaxed in the DFT code's r²SCAN, eleven alloys' lattice constants lay from 0.1% below to 0.8% above the interpolated ones, so an alloy's strains can be out by that much. Two B cations in equal amounts are in rock-salt order, whose gap may be far from a random alloy's. The layers share an AO plane at one interface and a BO₂ plane at the other, and the barriers are the mean of the two. Those planes leave no charge even where the cations' valences differ, so any electron gas is left out.", "definitions": "The barrier for electrons is the second layer's conduction edge less the first's, and that for holes is the first's valence edge less the second's. Of the four methods, the last is the result, and the only one that the check against measurements speaks of. The substrate only sets the lattice in the plane. Strain is positive under tension, against a lattice that in an alloy is interpolated linearly between calculated ones.", "barriers_from_the_first_layer_into_the_second_eV": {"r²SCAN": {"electrons": 0.369, "holes": 0.807}, "HSE06": {"electrons": 0.418, "holes": 1.105}, "dielectric-dependent hybrid": {"electrons": 0.599, "holes": 1.362}, "that hybrid with spin–orbit coupling": {"electrons": 1.19, "holes": 1.313}}, "calculated_alignment": "straddling (type I)", "layers": [{"material": "La₀.₅Bi₀.₅ScO₃", "is_an_ordered_model_of_an_alloy": true, "strains_along_the_cell_vectors_in_the_plane_percent": [-0.77, -0.77], "principal_strains_in_the_plane_percent": [-0.77, -0.77], "strain_along_the_growth_percent": 0.84, "mean_bonds_A": {"Sc–O": 2.107}, "mean_B_O_B_angles_degrees": {"in the plane": 145.8, "across the plane": 147.1}, "electronic_permittivity_r2scan": 5.33, "share_of_exact_exchange": 0.188, "orbitals_of_the_edges_r2scan": {"valence": {"O 2p": 0.797, "La 5d": 0.007, "La 4f": 0.01, "Bi 6s": 0.166, "Bi 6p": 0.013}, "conduction": {"O 2s": 0.059, "O 2p": 0.149, "Sc 3d": 0.208, "La 5d": 0.021, "La 4f": 0.029, "Bi 6p": 0.52}}, "gap_eV": {"r²SCAN": 3.516, "HSE06": 4.243, "dielectric-dependent hybrid": 4.495, "that hybrid with spin–orbit coupling": 3.826}, "structure_before_relaxing_A": {"symbols": ["O", "O", "O", "O", "O", "O", "O", "O", "O", "O", "O", "O", "Sc", "Sc", "Sc", "Sc", "La", "Bi", "La", "Bi"], "cell": [[5.671, 0.0, 0.0], [0.0, 5.671, 0.0], [0.0, 0.0, 8.119566]], "positions": [[1.275975, 1.559525, -0.202995], [4.111475, 1.275975, 0.202995], [1.559525, 4.395025, -0.202995], [4.395025, 4.111475, 0.202995], [0.283542, 0.0, 2.029891], [2.551958, 2.8355, 2.029891], [1.275975, 1.559525, 4.262778], [4.111475, 1.275975, 3.856788], [1.559525, 4.395025, 4.262778], [4.395025, 4.111475, 3.856788], [-0.283542, 0.0, 6.089674], [3.119042, 2.8355, 6.089674], [0.0, 0.0, 0.0], [2.8355, 2.8355, 0.0], [0.0, 0.0, 4.059783], [2.8355, 2.8355, 4.059783], [2.8355, 0.0, 2.029891], [0.0, 2.8355, 2.029891], [2.8355, 0.0, 6.089674], [0.0, 2.8355, 6.089674]]}, "structure_after_relaxing_A": {"symbols": ["O", "O", "O", "O", "O", "O", "O", "O", "O", "O", "O", "O", "Sc", "Sc", "Sc", "Sc", "La", "Bi", "La", "Bi"], "cell": [[5.671, 0.0, 0.0], [0.0, 5.671, 0.0], [0.0, 0.0, 8.149511]], "positions": [[1.124059, 1.715566, 7.645617], [3.918834, 1.096241, 0.34567], [1.752166, 4.574759, 7.803841], [4.546941, 3.955434, 0.503894], [0.529506, 0.187911, 2.037378], [2.210024, 2.970298, 2.037378], [1.124059, 1.715566, 4.57865], [3.918834, 1.096241, 3.729086], [1.752166, 4.574759, 4.420425], [4.546941, 3.955434, 3.570861], [5.141494, -0.187911, 6.112133], [3.460976, 2.700702, 6.112133], [0.0, -0.0, -0.0], [2.8355, 2.8355, -0.0], [0.0, -0.0, 4.074756], [2.8355, 2.8355, 4.074756], [2.874084, -0.223693, 2.037378], [-0.059349, 2.650858, 2.037378], [2.796916, 0.223693, 6.112133], [0.059349, 3.020142, 6.112133]]}}, {"material": "SrHfO₃", "is_an_ordered_model_of_an_alloy": false, "strains_along_the_cell_vectors_in_the_plane_percent": [-1.89, -1.89], "principal_strains_in_the_plane_percent": [-1.89, -1.89], "strain_along_the_growth_percent": 2.02, "mean_bonds_A": {"Hf–O": 2.069}, "mean_B_O_B_angles_degrees": {"in the plane": 153.8, "across the plane": 172.7}, "electronic_permittivity_r2scan": 4.1, "share_of_exact_exchange": 0.244, "orbitals_of_the_edges_r2scan": {"valence": {"O 2p": 0.98, "Hf 5p": 0.009, "Hf 4f": 0.01}, "conduction": {"O 2p": 0.031, "Hf 5d": 0.957, "Sr 5s": 0.008}}, "gap_eV": {"r²SCAN": 4.692, "HSE06": 5.767, "dielectric-dependent hybrid": 6.457, "that hybrid with spin–orbit coupling": 6.328}, "structure_before_relaxing_A": {"symbols": ["O", "O", "O", "O", "O", "O", "O", "O", "O", "O", "O", "O", "Hf", "Hf", "Hf", "Hf", "Sr", "Sr", "Sr", "Sr"], "cell": [[5.671, 0.0, 0.0], [0.0, 5.671, 0.0], [0.0, 0.0, 8.267906]], "positions": [[1.275975, 1.559525, -0.206702], [4.111475, 1.275975, 0.206702], [1.559525, 4.395025, -0.206702], [4.395025, 4.111475, 0.206702], [0.283545, 0.0, 2.066977], [2.551955, 2.8355, 2.066977], [1.559525, 1.275975, 4.340655], [4.395025, 1.559525, 3.927252], [1.275975, 4.111475, 4.340655], [4.111475, 4.395025, 3.927252], [-0.283545, 0.0, 6.20093], [3.119045, 2.8355, 6.20093], [0.0, 0.0, 0.0], [2.8355, 2.8355, 0.0], [0.0, 0.0, 4.133953], [2.8355, 2.8355, 4.133953], [2.8355, 0.0, 2.066977], [0.0, 2.8355, 2.066977], [2.8355, 0.0, 6.20093], [0.0, 2.8355, 6.20093]]}, "structure_after_relaxing_A": {"symbols": ["O", "O", "O", "O", "O", "O", "O", "O", "O", "O", "O", "O", "Hf", "Hf", "Hf", "Hf", "Sr", "Sr", "Sr", "Sr"], "cell": [[5.671, 0.0, 0.0], [0.0, 5.671, 0.0], [0.0, -0.020921, 8.339116]], "positions": [[1.093705, 1.720926, 8.255664], [3.929205, 1.093652, 0.083453], [1.741795, 4.556426, 8.255664], [4.577295, 3.929152, 0.083453], [0.133757, -0.00523, 2.084779], [2.701743, 2.83027, 2.084779], [1.741795, 1.083192, 4.253011], [4.577295, 1.731387, 4.086105], [1.093705, 3.918692, 4.253011], [3.929205, 4.566887, 4.086105], [5.537243, -0.015691, 6.254337], [2.969257, 2.819809, 6.254337], [-0.0, 0.0, -0.0], [2.8355, 2.8355, -0.0], [-0.0, -0.010461, 4.169558], [2.8355, 2.825039, 4.169558], [2.809302, -0.00523, 2.084779], [0.026198, 2.83027, 2.084779], [2.861698, -0.015691, 6.254337], [-0.026198, 2.819809, 6.254337]]}}], "superlattice": {"thicknesses_A": {"La₀.₅Bi₀.₅ScO₃": 22.4, "SrHfO₃": 27.1}, "atoms_held": [1, 3, 6, 8, 11, 14, 17, 20, 23, 26, 29, 31, 34, 36, 39, 42, 45, 48, 51, 53, 56, 59, 63, 66, 70, 73, 76, 79, 82, 85, 89, 92, 95, 98, 102, 105, 108, 111, 115, 118], "structure_before_relaxing_A": {"symbols": ["O", "O", "O", "O", "O", "O", "O", "O", "O", "O", "O", "O", "O", "O", "O", "O", "O", "O", "O", "O", "O", "O", "O", "O", "O", "O", "O", "O", "O", "O", "O", "O", "O", "Sc", "Sc", "Sc", "Sc", "Sc", "Sc", "Sc", "Sc", "Sc", "Sc", "Sc", "La", "La", "La", "Bi", "Bi", "Bi", "La", "La", "Bi", "Bi", "Bi", "O", "O", "O", "O", "O", "O", "O", "O", "O", "O", "O", "O", "O", "O", "O", "O", "O", "O", "O", "O", "O", "O", "O", "O", "O", "O", "O", "O", "O", "O", "O", "O", "O", "O", "O", "O", "O", "O", "O", "Hf", "Hf", "Hf", "Hf", "Hf", "Hf", "Hf", "Hf", "Hf", "Hf", "Hf", "Hf", "Hf", "Sr", "Sr", "Sr", "Sr", "Sr", "Sr", "Sr", "Sr", "Sr", "Sr", "Sr", "Sr", "Sr"], "cell": [[5.671, 0.0, 0.0], [0.0, 5.671, 0.0], [0.0, -0.067993, 49.513282]], "positions": [[1.124059, 1.647573, 49.009388], [1.124059, 1.715566, 7.645617], [1.124059, 1.715566, 15.795128], [3.918834, 1.096241, 8.495181], [3.918834, 1.096241, 16.644692], [1.752166, 4.506766, 49.167612], [1.752166, 4.574759, 7.803841], [1.752166, 4.574759, 15.953352], [4.546941, 3.955434, 8.653405], [4.546941, 3.955434, 16.802916], [0.529506, 0.187911, 2.037378], [0.529506, 0.187911, 10.186889], [0.529506, 0.187911, 18.3364], [2.210024, 2.970298, 2.037378], [2.210024, 2.970298, 10.186889], [2.210024, 2.970298, 18.3364], [1.124059, 1.715566, 4.57865], [1.124059, 1.715566, 12.728161], [1.124059, 1.715566, 20.877672], [3.918834, 1.096241, 3.729086], [3.918834, 1.096241, 11.878597], [3.918834, 1.096241, 20.028108], [1.752166, 4.574759, 4.420425], [1.752166, 4.574759, 12.569936], [1.752166, 4.574759, 20.719447], [4.546941, 3.955434, 3.570861], [4.546941, 3.955434, 11.720372], [4.546941, 3.955434, 19.869883], [5.141494, 5.483089, 6.112133], [5.141494, 5.483089, 14.261644], [3.460976, 2.700702, 6.112133], [3.460976, 2.700702, 14.261644], [3.460976, 2.700702, 22.411155], [0.0, 0.0, -0.0], [0.0, 0.0, 8.149511], [0.0, 0.0, 16.299022], [2.8355, 2.8355, 8.149511], [2.8355, 2.8355, 16.299022], [0.0, 0.0, 4.074756], [0.0, 0.0, 12.224267], [0.0, 0.0, 20.373778], [2.8355, 2.8355, 4.074756], [2.8355, 2.8355, 12.224267], [2.8355, 2.8355, 20.373778], [2.874084, 5.447307, 2.037378], [2.874084, 5.447307, 10.186889], [2.874084, 5.447307, 18.3364], [5.611651, 2.650858, 2.037378], [5.611651, 2.650858, 10.186889], [5.611651, 2.650858, 18.3364], [2.796916, 0.223693, 6.112133], [2.796916, 0.223693, 14.261644], [0.059349, 3.020142, 6.112133], [0.059349, 3.020142, 14.261644], [0.059349, 3.020142, 22.411155], [1.093705, 1.736617, 24.412482], [1.093705, 1.715696, 32.751598], [1.093705, 1.694775, 41.090714], [3.929205, 1.088422, 24.579387], [3.929205, 1.067501, 32.918503], [3.929205, 1.04658, 41.257619], [3.929205, 1.093652, 0.083453], [1.741795, 4.572117, 24.412482], [1.741795, 4.551196, 32.751598], [1.741795, 4.530275, 41.090714], [4.577295, 3.923922, 24.579387], [4.577295, 3.903001, 32.918503], [4.577295, 3.88208, 41.257619], [4.577295, 3.929152, 0.083453], [0.133757, -0.01046, 26.580713], [0.133757, -0.031381, 34.919829], [0.133757, -0.052302, 43.258945], [2.701743, 2.82504, 26.580713], [2.701743, 2.804119, 34.919829], [2.701743, 2.783198, 43.258945], [1.741795, 1.077962, 28.748945], [1.741795, 1.057041, 37.088061], [1.741795, 1.03612, 45.427177], [4.577295, 1.726157, 28.582039], [4.577295, 1.705236, 36.921155], [4.577295, 1.684315, 45.260271], [1.093705, 3.913462, 28.748945], [1.093705, 3.892541, 37.088061], [1.093705, 3.87162, 45.427177], [3.929205, 4.561657, 28.582039], [3.929205, 4.540736, 36.921155], [3.929205, 4.519815, 45.260271], [5.537243, -0.0, 22.411155], [5.537243, -0.020921, 30.750271], [5.537243, -0.041842, 39.089387], [5.537243, -0.062763, 47.428503], [2.969257, 2.814579, 30.750271], [2.969257, 2.793658, 39.089387], [2.969257, 2.772737, 47.428503], [0.0, -0.00523, 24.495934], [0.0, -0.026151, 32.83505], [0.0, -0.047072, 41.174166], [2.8355, 2.83027, 24.495934], [2.8355, 2.809349, 32.83505], [2.8355, 2.788428, 41.174166], [2.8355, 2.8355, -0.0], [0.0, -0.015691, 28.665492], [0.0, -0.036612, 37.004608], [0.0, -0.057533, 45.343724], [2.8355, 2.819809, 28.665492], [2.8355, 2.798888, 37.004608], [2.8355, 2.777967, 45.343724], [2.809302, -0.01046, 26.580713], [2.809302, -0.031381, 34.919829], [2.809302, -0.052302, 43.258945], [0.026198, 2.82504, 26.580713], [0.026198, 2.804119, 34.919829], [0.026198, 2.783198, 43.258945], [2.861698, -0.0, 22.411155], [2.861698, -0.020921, 30.750271], [2.861698, -0.041842, 39.089387], [2.861698, -0.062763, 47.428503], [5.644802, 2.814579, 30.750271], [5.644802, 2.793658, 39.089387], [5.644802, 2.772737, 47.428503]]}, "structure_after_relaxing_A": {"symbols": ["O", "O", "O", "O", "O", "O", "O", "O", "O", "O", "O", "O", "O", "O", "O", "O", "O", "O", "O", "O", "O", "O", "O", "O", "O", "O", "O", "O", "O", "O", "O", "O", "O", "Sc", "Sc", "Sc", "Sc", "Sc", "Sc", "Sc", "Sc", "Sc", "Sc", "Sc", "La", "La", "La", "Bi", "Bi", "Bi", "La", "La", "Bi", "Bi", "Bi", "O", "O", "O", "O", "O", "O", "O", "O", "O", "O", "O", "O", "O", "O", "O", "O", "O", "O", "O", "O", "O", "O", "O", "O", "O", "O", "O", "O", "O", "O", "O", "O", "O", "O", "O", "O", "O", "O", "O", "Hf", "Hf", "Hf", "Hf", "Hf", "Hf", "Hf", "Hf", "Hf", "Hf", "Hf", "Hf", "Hf", "Sr", "Sr", "Sr", "Sr", "Sr", "Sr", "Sr", "Sr", "Sr", "Sr", "Sr", "Sr", "Sr"], "cell": [[5.671, 0.0, 0.0], [0.0, 5.671, 0.0], [0.0, -0.067993, 49.513282]], "positions": [[1.031853, 1.740301, 49.319946], [1.124059, 1.715566, 7.645617], [1.111328, 1.725459, 15.805047], [3.918834, 1.096241, 8.495181], [3.906297, 1.096926, 16.63822], [1.778527, 4.539375, 49.318418], [1.752166, 4.574759, 7.803841], [1.739812, 4.580312, 15.960608], [4.546941, 3.955434, 8.653405], [4.515998, 3.984537, 16.854914], [0.486508, 0.252009, 2.050543], [0.529506, 0.187911, 10.186889], [0.503937, 0.243935, 18.326484], [2.27045, 2.933374, 2.033709], [2.210024, 2.970298, 10.186889], [2.235289, 2.951835, 18.334166], [1.123834, 1.720776, 4.56823], [1.124059, 1.715566, 12.728161], [1.050081, 1.781912, 20.750916], [3.915329, 1.101603, 3.735671], [3.918834, 1.096241, 11.878597], [3.927715, 1.105819, 20.017662], [1.74706, 4.579688, 4.393702], [1.752166, 4.574759, 12.569936], [1.743666, 4.587934, 20.614137], [4.503343, 3.997952, 3.561098], [4.546941, 3.955434, 11.720372], [4.636361, 3.881256, 20.119288], [5.140721, 5.503948, 6.119943], [5.141494, 5.483089, 14.261644], [3.462605, 2.69841, 6.115905], [3.460976, 2.700702, 14.261644], [3.34315, 2.794594, 22.436294], [0.036001, -0.023837, -0.032644], [0.0, -0.0, 8.149511], [-0.020861, -0.005591, 16.287937], [2.8355, 2.8355, 8.149511], [2.847727, 2.845739, 16.302767], [-0.023356, -0.02365, 4.09286], [0.0, 0.0, 12.224267], [0.030153, 0.041301, 20.367353], [2.8777, 2.849953, 4.087957], [2.8355, 2.8355, 12.224267], [2.774004, 2.828014, 20.380932], [2.889084, 5.451327, 2.062394], [2.874084, 5.447307, 10.186889], [2.860148, 5.460615, 18.342072], [5.701153, 2.536589, 1.946826], [5.611651, 2.650858, 10.186889], [5.655282, 2.595668, 18.389383], [2.79261, 0.221243, 6.103999], [2.796916, 0.223693, 14.261644], [0.074452, 2.996034, 6.100021], [0.059349, 3.020142, 14.261644], [-0.126519, 3.15919, 22.218299], [1.176424, 1.698081, 24.17828], [1.093705, 1.715696, 32.751598], [1.091303, 1.697473, 41.080377], [3.99107, 1.163421, 24.723378], [3.929205, 1.067501, 32.918503], [3.929677, 1.051485, 41.260007], [3.933345, 1.13966, 0.293772], [1.727834, 4.569015, 24.347356], [1.741795, 4.551196, 32.751598], [1.73951, 4.530295, 41.087621], [4.530932, 4.008268, 24.792568], [4.577295, 3.903001, 32.918503], [4.569011, 3.888604, 41.267422], [4.50666, 3.967867, 0.37022], [0.264863, 0.074291, 26.582951], [0.133757, -0.031381, 34.919829], [0.158984, -0.04814, 43.258523], [2.583182, 2.788897, 26.579553], [2.701743, 2.804119, 34.919829], [2.673434, 2.761631, 43.256555], [1.747699, 1.076266, 28.825187], [1.741795, 1.057041, 37.088061], [1.719612, 1.065361, 45.472931], [4.558935, 1.69982, 28.561927], [4.577295, 1.705236, 36.921155], [4.572819, 1.68993, 45.222844], [1.102445, 3.914095, 28.774453], [1.093705, 3.892541, 37.088061], [1.117317, 3.896738, 45.44816], [3.969458, 4.524328, 28.510782], [3.929205, 4.540736, 36.921155], [3.92989, 4.51615, 45.20601], [5.300652, -0.22109, 22.442867], [5.511846, -0.02785, 30.7492], [5.537243, -0.041842, 39.089387], [5.423489, -0.104758, 47.416294], [2.993714, 2.846231, 30.749484], [2.969257, 2.793658, 39.089387], [3.070217, 2.761217, 47.432505], [-0.006085, 0.035469, 24.507146], [0.0, -0.026151, 32.83505], [-0.00064, -0.043177, 41.177979], [2.851395, 2.869809, 24.514952], [2.8355, 2.809349, 32.83505], [2.832025, 2.790149, 41.167921], [2.792658, 2.826062, -0.040289], [0.019794, -0.016857, 28.660597], [0.0, -0.036612, 37.004608], [-0.010874, -0.048348, 45.360083], [2.829046, 2.810727, 28.66335], [2.8355, 2.798888, 37.004608], [2.839243, 2.784639, 45.323942], [2.828582, -0.01156, 26.579614], [2.809302, -0.031381, 34.919829], [2.797692, -0.038031, 43.250622], [0.019925, 2.810405, 26.599082], [0.026198, 2.804119, 34.919829], [0.028448, 2.795749, 43.251743], [2.779098, 0.20745, 22.422895], [2.880452, -0.043835, 30.754131], [2.861698, -0.041842, 39.089387], [2.874102, -0.048909, 47.40534], [5.642386, 2.806462, 30.747842], [5.644802, 2.793658, 39.089387], [5.633023, 2.805197, 47.387699]]}}, "run_times": ["r²SCAN relaxation of a strained layer in the DFT code, 4 runs (20 atoms): 53 to 239 s each on 16 vCPUs (Intel Xeon).", "r²SCAN bands and permittivity of a strained layer in the DFT code, 2 runs (20 atoms): 73 to 101 s each on 16 vCPUs (AMD EPYC).", "r²SCAN, HSE06, dielectric-dependent hybrid and spin–orbit levels of a strained layer in the DFT code, 2 runs (20 atoms): 140 to 160 s each on 16 vCPUs (AMD EPYC).", "r²SCAN relaxation of the superlattice (120 atoms): 274 s on 16 vCPUs (AMD EPYC)."]}